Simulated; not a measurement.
{"formula": "AgCrO4", "space_group": "C2/m", "property": "refractive index and optical absorption", "method": {"name": "r²SCAN+rVV10 by independent particles, moved to HSE06's gap, without excitons, local fields, phonons or spin–orbit coupling", "program": "dft", "known_error": "We have no test on magnets, and in our tests on 54 other crystals with direct gaps over 1.2 eV, it missed the refractive index measured below the gap by 3% on average."}, "notes": ["The onsets share the error of HSE06's gap. We have no test on such magnets, and in our tests on 44 magnetic insulators of 3d metals HSE06 missed the measured gap by 0.7 eV on average.", "The remaining notes are on the crystal's structure and ground state.", "Without a U, the gap in r²SCAN+rVV10 of a compound with moments on an open d shell can be several times too narrow.", "r²SCAN+rVV10 can choose the wrong magnetic order, or give one to a crystal that really has none."], "caution": "Some of these results are doubtful; see the notes after them.", "values": {"refractive_index_at_long_wavelengths": 2.45, "electronic_permittivity": 6.09, "refractive_index_at_589_nm": 3.08, "refractive_index_at_589_nm_by_polarisation": {"along b": 3.9, "at 29° from a": 2.42, "at 55° from c": 2.91}, "birefringence_at_long_wavelengths": 0.62, "birefringence_at_589_nm": 1.481, "abbe_number": null, "onset_of_direct_absorption_at_1_per_μm_eV": 1.99, "onset_above_band_gap_eV": 0.13, "onset_of_direct_absorption_at_10_per_μm_eV": 2.03, "direct_absorption_at_589_nm_per_μm": 33, "efficiency_of_an_ideal_solar_cell_0.5_μm_thick_by_direct_absorption_percent": 20.3}, "structure": {"cell": {"a": 10.656, "b": 6.641, "c": 5.129, "beta": 115.52}, "sites": [["Ag", "4g", 0, 0.2491, 0], ["Cr", "4i", 0.1963, 0, 0.6214], ["O", "4i", 0.1224, 0, 0.2504], ["O", "4i", 0.3751, 0, 0.7704], ["O", "8j", 0.1451, 0.197, 0.7235]], "relaxed_in": "r²SCAN+rVV10", "starting_structure": "a calculated one from the Alexandria database"}, "ground_state": {"method": "r²SCAN+rVV10", "program": "dft", "energy_above_hull_meV_per_atom": 75, "magnetic_order": "antiferromagnetic"}, "notes_on_the_results": {"notes": ["Every transition is moved up by 1.33 eV, which makes the least direct gap 1.97 eV, as in HSE06. The band gap in HSE06 is 1.86 eV, and without phonons nothing is absorbed between the two.", "The transition across r²SCAN+rVV10's least direct gap is forbidden or nearly so: its Kane energy 2|p|²/m is under 0.01 eV. The first transition at that point whose mean Kane energy is 1 eV or more lies 2.99 eV higher. But absorption is strong just above that gap, so the transition across the least direct gap doesn't describe the edge.", "Some polarisation reaches 1 per μm at 1.98 eV, and at 2.13 eV all of them do, a spread of 0.15 eV. The first polarisation lies along b and the last at 32° from a, 90° apart.", "Up to 9 eV, the mean ε₂, smoothed by 0.1 eV, has 6 peaks, of which the lowest in energy and the most prominent are 7.3 at 2.1 eV, 5.8 at 3.9 eV, 6.3 at 5.0 eV and 5.8 at 6.0 eV.", "Light of 589 nm lies above the direct gap, so the index there is the real part of a complex one, which we haven't tested and which can change fast with the wavelength. The mean index doesn't rise from 656 nm to 486, where it is 3.03 and 1.99, so it has no Abbe number.", "The mean indices, the absorption, its onsets and the efficiency are from n and k averaged over the three principal polarisations, whose permittivities are the eigenvalues of the complex tensor. The electronic permittivity is the mean of those eigenvalues in the static limit, and so needn't be the mean index squared. At 589 nm the three polarisations have indices of 2.42, 2.91 and 3.90, and coefficients 4πk/λ of 0.83, 3.5 and 94 per μm. The onsets that are given for single polarisations are for linear ones, which needn't be these. Where the polarisations differ much, a real film or powder can be far from their mean, depending on its grains' size and orientation. Strong transitions at lower photon energies push at least one polarisation's ε₁ near or below zero there. Local fields and those transitions' lifetimes would move and weaken that resonance, so the values at this wavelength are only rough.", "Sunlight (AM1.5G) offers 18.0 mA/cm² above the band gap of 1.86 eV, of which a film 500 nm thick on a mirror, with no reflection at its front, absorbs 14.2 by direct transitions. With only the radiative loss of a perfect absorber with that gap, a film's efficiency would be 20.3%. That is as uncertain as the absorption near the edge.", "The shift exceeds the gap that it corrects, so the strength of the absorption near the edge is uncertain. Where that absorption is strong, the index is uncertain too, even at long wavelengths. In a magnet one shift for all transitions is crude, and those within an ion's own shell, which colour many such crystals, are missing.", "The remaining notes are on the crystal's structure and ground state.", "The crystal's relaxation began in space group C2/c with 12 atoms in the primitive cell, and didn't keep that symmetry.", "Another structure of this formula, one from the Materials Project in space group Cmcm, lies 16 meV per atom below the crystal."]}, "run_times": {"this_property": ["HSE06 single point with band energies (24 atoms, 24 k-points, bands at 8 k-points, spin-polarised): 85 s on 16 vCPUs (Intel Xeon).", "r²SCAN+rVV10 single point with independent-particle optics (24 atoms, 144 k-points, 72-point k-mesh for the optics, 205 bands, k·p interpolation between the k-points, spin-polarised): 2.5 min on 16 vCPUs (Intel Xeon).", "r²SCAN+rVV10 single point with independent-particle optics (24 atoms, 144 k-points, 1 k-point for the optics, 51 empty bands, spin-polarised): 2.1 min on 16 vCPUs (Intel Xeon).", "Together these used 96 vCPU-minutes."]}}